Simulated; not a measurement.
{"formula": "Y3Ga5TiO14", "space_group": "P321", "property": "band gap under pressure", "method": {"name": "r²SCAN, from cells of slightly less and more volume with the shape and atoms relaxed, at 0 K", "program": "dft", "known_error": "In our tests of r²SCAN on nine mostly stiff crystals without moments, the gap's dE/d ln V was on average 1.0 eV from the measured one and its dE/dP 7 meV per GPa, though a soft crystal's error per GPa can be many times that."}, "notes": ["The remaining notes are on the crystal's structure and ground state.", "In a wide-gap oxide of Ti, V, Nb, Ta, Mo or W, the gap in r²SCAN is typically 0 to 15% below the measured edge of absorption, by our tests."], "values": {"gap_slope_with_pressure_meV_per_GPa": 12.5, "gap_slope_with_log_volume_eV": -1.93, "least_direct_gap_slope_with_log_volume_eV": -1.93, "hydrostatic_bulk_modulus_GPa": 155}, "structure": {"cell": {"a": 7.952, "c": 5.037}, "sites": [["Y", "3e", 0.422, 0, 0], ["Ga", "2d", "1/3", "2/3", 0.4629], ["Ga", "3f", 0.76, 0, 0.5], ["Ti", "1a", 0, 0, 0], ["O", "2d", "1/3", "2/3", 0.8203], ["O", "6g", 0.0664, 0.2206, 0.76], ["O", "6g", 0.1334, 0.674, 0.2875]], "relaxed_in": "r²SCAN", "starting_structure": "a guess, made by putting other elements into a known structure and scaling its cell"}, "ground_state": {"method": "r²SCAN", "program": "dft", "energy_above_hull_meV_per_atom": 54, "band_gap_eV": 3.68, "magnetic_order": "none"}, "notes_on_the_results": {"notes": ["With 2% less and more volume (steps of 0.02 in ln V), and the shape and atoms relaxed, the pressure changes by +3.24 and −2.95 GPa, which is a bulk modulus of 155 GPa. Each 1% of volume changes a by 0.40% and c by 0.21%.", "The r²SCAN gap changes by +38 meV when squeezed and by −39 meV when stretched, so dE/d ln V is −1.93 eV and dE/dP is 12.5 meV per GPa.", "The gap stays direct, so the least direct gap has nearly the same slope."]}, "run_times": {"this_property": ["r²SCAN relaxation in a fixed cell, 5 runs (23 atoms, 180 k-points): from 18 s (2 steps) to 33 s (5 steps) on 16 vCPUs (AMD EPYC), summing to 2.0 min.", "r²SCAN single point with band energies, 3 runs (23 atoms, 36 k-points, bands at 14 k-points): 15 to 16 s each on 4 vCPUs (AMD EPYC), summing to 46 s.", "Together these used 36 vCPU-minutes."]}}